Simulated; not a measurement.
{"formula": "CaCuAs", "space_group": "P6_3/mmc", "property": "point defect", "of": {"defect": "C on As's site"}, "method": {"name": "HSE06 supercell at one k-point, with the atoms held where r²SCAN left them after a search in PBEsol, and corrected for its size", "program": "VASP 6.6.1, with our DFT code for the band gap and the permittivities, and pydefect 0.10.1 for the correction"}, "notes": ["Charges from +1 to −1 were calculated, in a supercell of 48 atoms whose images lie 10.7 Å apart. There, at one mean-value k-point, away from Γ, VASP relaxed eight defect structures with PBEsol, and then, with r²SCAN, the best at each charge that the defect held. A relaxation stops, often at its first step in the second functional, once it is predicted to gain under 4 meV more in the first or 8 meV in the second, and that gain is counted. One that runs out of steps may have up to 50 meV left. The size correction (after Kumagai and Oba) uses a static permittivity of 20 to 22 by axis.", "A shallow level's depth isn't the hybrid's own, since the model takes its mass and permittivity from the study in r²SCAN."], "caution": "Some of these results are doubtful; see the notes after them.", "structure": {"cell": {"a": 4.158, "c": 7.945}, "sites": [["Ca", "2a", 0, 0, 0], ["Cu", "2c", "1/3", "2/3", 0.25], ["As", "2d", "1/3", "2/3", 0.75]], "relaxed_in": "r²SCAN", "starting_structure": "a calculated one from the Materials Project"}, "values": {"host_band_gap_eV": 0.52, "stable_charges": [0, -1], "transition_levels": [{"charges": "0/-1", "above_valence_band_eV": 0.0, "below_conduction_band_eV": 0.52, "kind": "shallow acceptor"}]}, "ground_state": {"method": "r²SCAN", "program": "our DFT code", "energy_above_hull_meV_per_atom": 0, "magnetic_order": "none"}, "notes_on_the_results": {"notes": ["VASP then ran HSE06 on two of the defect's structures and on the perfect cell, with the atoms held. Those are the states that were stable in r²SCAN or might become so, and the hybrid hasn't tested any other charge. The valence-band top is the perfect cell's highest level, moved by r²SCAN's step from its k-point to the true top, and the gap of 0.5 eV is HSE06's by our DFT code.", "As the Fermi level rises through the gap, the defect's charge goes from 0 to −1. (0/−1) is shallow: no deeper state of its hole was found, and a hydrogen-like model with a calculated band mass of 0.2 free-electron masses binds it by under 0.01 eV. No positive state was found to be stable in the gap.", "Counting from the valence-band top, the study from r²SCAN's energies, in the same gap, has (0/−1) shallow, under 0.01 eV from the valence-band top by a hydrogen-like model.", "At a charge of −1, it has 3 Cu at 2.00 Å and 6 Ca at 3.01 to 3.07 Å, where As had 3 Cu at 2.40 Å and 6 Ca at 3.12 Å.", "With so narrow a gap in r²SCAN the bands are far from parabolic, so the band mass is rough, and so is a shallow level's depth. Only the nearest neighbours are listed, so longer bonds may be left out.", "The remaining notes are on the crystal's structure and ground state.", "In r²SCAN, a gap as narrow as this crystal's is often half the real one, or less."], "on_the_method": {"known_error": "Only two deep acceptors' levels were checked, which were 0.06 and 0.13 eV deeper than measured."}}, "run_times": {"this_property": ["Our DFT code, r²SCAN single point (6 atoms, 108 k-points): 4 s on 4 vCPUs (AMD EPYC).", "Our DFT code, HSE06 single point with band energies (6 atoms, 196 k-points, bands at 2 k-points): 40 s on 16 vCPUs (AMD EPYC).", "Our DFT code, r²SCAN single point with band energies (6 atoms, 196 k-points, bands at 4 k-points): 6 s on 4 vCPUs (AMD EPYC).", "Our DFT code, r²SCAN DFPT Γ-point phonons, permittivity and Born charges with their ground state (6 atoms, 256 k-points, further k-points of its own for the field's response): 41 s on 16 vCPUs (AMD EPYC).", "pydefect, finite-size charge corrections, 8 runs: 2 to 4 s each on 4 vCPUs, summing to 24 s.", "Its runs, timed or not, include those on the perfect crystal, and the semilocal search for the defect's structures."]}}